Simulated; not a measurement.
{"formula": "Ba2In3GaAl4", "space_group": "P-4m2", "property": "optical response and colour of a metal", "method": {"name": "r²SCAN", "program": "dft", "known_error": "In our tests on 21 metals, its reflectance near 633 nm missed the measured one by 4 percentage points in the median, but by 19 to 28 in copper, TiN and AuAl₂, and in an earlier test by 38 in VN."}, "notes": ["The spectrum is that of independent particles, without local fields or spin–orbit coupling. The free electrons' damping isn't calculated, but taken as 0.1 eV. The transitions between bands are smeared by 0.1 eV, and their lifetimes, which would smooth peaks and dips, are left out.", "A reflectance is a flat surface's at normal incidence, and the colour is that of its mirror reflection in daylight. They and ε are means over polarisations. The film is free-standing and has that mean ε, and the sunlight is AM1.5G. The sphere is far smaller than the wavelength, and a value for a range is a mean over photon energy.", "The lowest plasmon is taken as the first energy at which ε₁ rises through zero with an ε₂ under 2, or under 5 if that zero is sharp. The strongest peak of energy loss can lie far higher. Over 8 eV ε₁ often grazes zero, so the plasmon can be many eV wide, and another zero could have counted. Its energy hasn't been tested against measurement."], "structure": {"cell": {"a": 4.736, "c": 11.507}, "sites": [["Ba", "2g", 0, 0.5, 0.2456], ["In", "1a", 0, 0, 0], ["In", "2g", 0, 0.5, 0.6349], ["Ga", "1b", 0.5, 0.5, 0], ["Al", "1c", 0.5, 0.5, 0.5], ["Al", "1d", 0, 0, 0.5], ["Al", "2g", 0, 0.5, 0.8747]], "relaxed_in": "r²SCAN", "starting_structure": "a calculated one from the Alexandria database"}, "values": {"unscreened_plasma_energy_of_free_electrons_eV": 3.61, "least_unscreened_plasma_energy_over_polarisations_eV": 2.03, "polarisation_of_plasmon_and_onset": "across c", "lowest_plasmon_eV": 11.32, "interband_onset_eV": null, "reflectance_percent": {"450 nm": 64, "550 nm": 60, "633 nm": 58, "650 nm": 58}, "permittivity_at_633_nm": {"ε1": 3.1, "ε2": 29}, "interband_ε2": {"0.5 eV": 34, "0.75 eV": 28, "1 eV": 19, "1.25 eV": 20, "1.5 eV": 25, "2 eV": 29, "3 eV": 16, "5 eV": 4.3}, "colour_CIELAB": {"L*": 82, "a*": -1, "b*": -3, "C*": 3}, "sunlight_absorbed_by_an_opaque_piece_percent": 39, "daylight_through_a_10_nm_film_percent": 15, "width_of_hyperbolic_range_eV": 0.0, "absorption_of_a_small_sphere_in_water_um2_per_um3": {"400 to 700 nm": 11, "700 to 1350 nm": 4.8}, "mean_interband_ε2_from_800_to_2500_nm": 24}, "ground_state": {"method": "r²SCAN", "program": "dft", "energy_above_hull_meV_per_atom": 37, "magnetic_order": "none"}, "notes_on_the_results": {"notes": ["The free electrons' plasma energy is 3.61 eV (4.2 across c and 2.0 along c). The plasmon is given for light polarised across c, where the crystal conducts best. That polarisation's ε₁ first rises through zero at 1.28 eV, but with an ε₂ of 18 that is too damped to count as a plasmon. The lowest zero that is sharp, or has little loss, is the plasmon at 11.32 eV.", "Up to 8 eV, the mean ε₂ of the transitions between bands has a local peak of 30 at 1.9 eV. For light polarised across c, the ε₂ of the transitions between bands is already over 1 at 0.3 eV, the lowest energy that is looked at, so no onset is given. A clear window, in which it stays under 1 just above the plasmon, is looked for only where the plasmon lies under 5 eV.", "The absorption of a small sphere of it in water has no strong, clear peak between 0.5 and 5 eV, but rises to 105 μm² per μm³ by 5 eV. The sphere's plasmon needs ε₁ near −3.5 and a small ε₂.", "From 0.42 eV to 1.27 eV, ε₁ is negative for one polarisation and positive for another, and that is the widest of several such stretches. But to count as hyperbolic it has to be larger in size than ε₂ in both, and no such range is 0.05 eV wide. Within that stretch it comes nearest at 0.72 eV, where ε is −40 + 40i across c and 17 + 17i along c."]}, "run_times": {"this_property": ["r²SCAN single point with independent-particle optics (10 atoms, 256 k-points, 128-point k-mesh for the optics, 125 bands, k·p interpolation between the k-points): 2.5 min on 4 vCPUs (AMD EPYC)."]}}